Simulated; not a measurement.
{"step": "Mo(CO)6* → Mo(CO)5* + CO*", "covered_by": "H*, 8 in the cell, or 4.6 a nm²", "face": "Mo(110)", "about": "Part of a network of reactions for the thermal atomic layer deposition of Mo on itself. The slab was cut from the crystal at rev-vdW-DF2's lattice (a = 3.149 Å), and is 6.7 Å thick, with its lowest 50% of atoms held. In rev-vdW-DF2's tests of this slab with Cl, CO and an adatom, a finer k-mesh than the energies' moved an energy of adsorption by up to 0.03 eV (1.5%), a wider cell (where the site was the same) by 0.02 eV (0.8%), and more held layers by 0.02 eV (0.9%), where the percentages are of those energies' mean size. ", "method": "Plane-wave PAW DFT in our DFT code. rev-vdW-DF2 made the structures and vibrations, from starts that learned potentials proposed, and r²SCAN+rVV10, optB88-vdW and RPBE are single points on those structures. optB88-vdW is close kin to rev-vdW-DF2, so their agreement shows little. RPBE has no dispersion, so it binds large fragments too weakly, to the slab and to each other. A star marks what is adsorbed. Energies are electronic, with no zero-point energy unless they say so. PET-MAD ran with D3 dispersion. The slab is Mo100, with its lowest 50 atoms held, in a cell of 1.75 nm² by 25 Å, with a dipole correction. Its k-mesh is 2×2 shifted for structures and 3×3 for energies, which are extrapolated from a Gaussian smearing of 0.2 eV. Each energy had a search for lower electronic states. rev-vdW-DF2's also tested for a magnet, and the other methods have spin only where it found one. In a bond or a structure the slab's atoms are marked (s) and the layer's (l), and z is from the slab's highest atom under the layer alone. Atoms count as bonded within 1.22 times the sum of their covalent radii plus 0.1 Å, and hollows of different stacking aren't told apart. Wavenumbers are with the slab held still, so by the reduced mass the stretch of a bond to one of its atoms is too low, by up to about half where that atom is much the lighter. The layer is held still too, so the stretch of a heavy atom's bond to one of its light atoms can be several times too low. The layer's copies are spectators, and whatever the equation names is added to them. Every structure has that same count, which stay whole on the slab but are arranged anew, and its energy is taken against the layer alone, as its own search arranged it, which needn't be the lowest way. What is added can squeeze the spectators into the rest of a small cell, which can cost more than on a wide face at this coverage. Only a metal atom that is added, bare or in a complex, may bond to spectators, and not if one of its ligands is their like. Any other bond to one counts as another species, and so as another step. Whether such a layer would form, or last at a process's temperature, isn't tested here. Each reactant and product is at its lowest found, in a cell of its own with the whole layer. But Mo(CO)6* was sought by landing the free molecule, so a lower form may lie behind a barrier. A path may pass through such a form, and the values still count from the given one.", "the_layer_alone_in_rev-vdW-DF2": {"copies_by_their_bonds": {"H to 3 Mo": 8}}, "search": "The learned potential PET-MAD began 18 scans and 40 guesses with the bonds half made, tried tops in 64 further arrangements of the spectators, and refined the lowest. DFT tried 3 of its lowest paths, and a lower one may exist. Moves between sites, of the spectators too, are taken to be faster than the step.", "known_errors": ["Against 15 barriers of small molecules on Ru, Rh, Ir and NiAl, derived from measurements (three are those of functionals that match molecular beams, one of them RPBE), the mean absolute error was 0.41 eV (46% of the mean size) in rev-vdW-DF2, 0.50 (55%) in r²SCAN+rVV10, 0.35 (39%) in optB88-vdW and 0.16 (18%) in RPBE. On average rev-vdW-DF2 put the 7 from the gas 0.56 eV (77%) too low, the 5 splittings on the surface 0.29 eV (31%) too low and the 3 recombinations 0.28 eV (22%) too high. In rev-vdW-DF2, 29 differences between them of over 0.2 eV (0.87 on average) were 58% off, and 86% had the right sign. So rev-vdW-DF2 missed our pass mark (0.2 eV and 25%, with differences under 50% off and 85% right in sign). RPBE met it. Trends between faces are barely tested. No measured case had a halogen, a precursor or a large ligand, or was on Mo or a silicide.", "In all 26 whole reactions that were checked against tabulated enthalpies (of metal halides, carbonyls and RuO₄), all four methods put the way from the gaseous precursor to the film too far uphill, by a mean 1.6 to 1.9 eV a molecule (47% to 57% of the mean size). Their spread doesn't show this error, and how it's shared among the steps is unknown.", "That check is of clean faces. Among spectators only two values were checked, water's binding among O on Ru and CO's barrier to burning among O on Rh (with 0.44 of a layer, against the measured 0.5), and the mean absolute error was 0.18 eV (20% of the mean size) in rev-vdW-DF2, 0.33 (37%) in r²SCAN+rVV10, 0.18 (21%) in optB88-vdW and 0.27 (30%) in RPBE. These are too few for a pass.", "A lower arrangement may exist. A fragment that is no step's reactant has seldom had such a start.", "Of 161 random states and tops on covered faces, a search twice as long from another seed found one lower by over 0.1 eV for 29 (18%), by 1.12 eV at most, and only a higher one for 25. It found one for 1 of the 2 that had none.", "In 14 random cases with no spin in the narrower cells, VASP's r²SCAN+rVV10 gave the saddles' heights over their two ends within 0.008 eV of this program's on average (1.0% of their mean size), and 0.04 eV at worst."], "outcome": "The top is a saddle that was converged on DFT's forces, with a negative curvature along its mode. DFT relaxations from its two sides gave the structures before and after it. Those could stop at 0.05 eV/Å, so either may be a shelf and no true minimum.", "top_above_the_reactants_eV": {"covered": {"rev-vdW-DF2": 0.08, "r²SCAN+rVV10": 0.06, "optB88-vdW": 0.05, "RPBE": -0.01, "range": "0.09 eV, of values near zero (0.03 eV without RPBE)"}, "clean": {"rev-vdW-DF2": 0.08, "r²SCAN+rVV10": 0.11, "optB88-vdW": 0.03, "RPBE": -0.08}}, "top_above_the_free_molecule_eV": {"covered": {"rev-vdW-DF2": -4.61, "r²SCAN+rVV10": -5.23, "optB88-vdW": -4.36, "RPBE": -2.12, "range": "3.11 eV, 76% of their mean size (0.87 eV without RPBE)", "signs": "agree"}, "clean": {"rev-vdW-DF2": -4.61, "r²SCAN+rVV10": -5.15, "optB88-vdW": -4.38, "RPBE": -2.14}}, "rise_of_the_top_from_the_clean_face_eV": {"rev-vdW-DF2": -0.01, "r²SCAN+rVV10": -0.07, "optB88-vdW": 0.01, "RPBE": 0.02, "range": "0.09 eV, of values near zero (0.08 eV without RPBE)", "signs": "too near zero to tell"}, "entrance": "PET-MAD pressed the molecule through the layer onto the slab and lifted it off in several ways, and DFT relaxed only the highest point of the lowest one or two, with the height of its centre held and springs that keep its bonds from stretching far, which can raise it. A point whose layer then moved by over 0.8 Å is passed over, so the easiest way in may be lower. It lay 3.8 Å from the slab, and at -0.28 eV against the free molecule in rev-vdW-DF2. So no clear barrier over the gas was seen, but the potential may hide one further in.", "rates": {"about": "By transition-state theory, at kT/h over the highest in free energy of the top and the two sides, with no tunnelling, diffusion or count of equivalent paths. Where two fragments meet, a constant is per site, and is to be multiplied by both coverages. The adsorbate's atoms vibrate harmonically on a rigid slab, with imaginary modes and those under 50 cm⁻¹ raised to that, which understates the entropy of what is loosely bound. They leave out the layer's own vibrations and the entropy of its arrangements. The products apart have no energy here, so no rise to them is counted.", "°C": [200, 300, 400], "forward": {"rev-vdW-DF2_zero_point_change_to_the_top_eV": 0.0, "rev-vdW-DF2_prefactor_over_the_top_at_300_°C_per_s": "3.5e+12", "log10_rate_constant_per_s": {"rev-vdW-DF2": [11.7, 11.9, 12.0], "r²SCAN+rVV10": [11.9, 12.0, 12.1], "optB88-vdW": [12.0, 12.1, 12.2], "RPBE": [12.6, 12.6, 12.6], "range": [0.9, 0.7, 0.6], "range_without_RPBE": [0.3, 0.2, 0.2]}}, "from_the_gas": {"about": "Of an ideal gas that is trapped at every collision, and then either leaves or takes this step, on 15 sites a nm². It assumes a free way to where the path begins, which may be a ready hole in the layer, so the real chance may be orders of magnitude lower.", "collisions_per_site_and_s_at_10_Pa": [5000.0, 4500.0, 4200.0], "log10_chance_per_collision_if_the_way_in_is_free": {"rev-vdW-DF2": [0.0, 0.0, 0.0], "r²SCAN+rVV10": [0.0, 0.0, 0.0], "optB88-vdW": [0.0, 0.0, 0.0], "RPBE": [0.0, 0.0, 0.0], "range": [0.0, 0.0, 0.0], "range_without_RPBE": [0.0, 0.0, 0.0]}}}, "in_rev-vdW-DF2": {"apart": {"Mo(CO)6*": "Mo to 4 Mo; C to 3 Mo (×3); O to 2 Mo (×2); O to 1 Mo"}, "along_the_path": {"before": {"eV_against_the_top_on_the_structures_mesh": -0.08, "parting_Mo1–C6_Å": 2.26, "bonded": "Mo to 4 Mo; C to 3 Mo (×3); O to 2 Mo (×2); O to 1 Mo"}, "top": {"eV_against_the_top_on_the_structures_mesh": 0.0, "parting_Mo1–C6_Å": 2.75, "bonded": "Mo to 4 Mo; C to 3 Mo (×2); O to 2 Mo (×2); C to 2 Mo; O to 1 Mo"}, "after": {"eV_against_the_top_on_the_structures_mesh": -0.25, "parting_Mo1–C6_Å": 3.53, "bonded": "Mo to 4 Mo; C to 3 Mo (×3); O to 2 Mo (×2); O to 1 Mo"}}, "at_the_top": {"bonds_to_the_slab_Å": {"Mo1–Mo(s)": [2.64, 3.02, 3.17, 3.23], "C4–Mo(s)": [2.04, 2.28, 2.29], "O5–Mo(s)": [2.12, 2.36], "C6–Mo(s)": [2.01, 2.33], "O7–Mo(s)": [2.43], "C12–Mo(s)": [2.08, 2.25, 2.28], "O13–Mo(s)": [2.12, 2.31]}, "own_bonds_Å": {"Mo1–C2": 2.02, "C2–O3": 1.15, "Mo1–C4": 2.36, "C4–O5": 1.36, "C6–O7": 1.21, "Mo1–C8": 2.04, "C8–O9": 1.15, "Mo1–C10": 2.0, "C10–O11": 1.15, "Mo1–C12": 2.28, "C12–O13": 1.36}, "bader_charge_e": -2.93, "bader_charges_e": {"Mo1": 1.15, "C2": 0.86, "O3": -1.09, "C4": -0.22, "O5": -1.05, "C6": 0.36, "O7": -1.12, "C8": 0.83, "O9": -1.11, "C10": 0.86, "O11": -1.09, "C12": -0.25, "O13": -1.05}, "work_function_eV": {"the_layer_alone": 4.85, "with_it": 5.25}, "wavenumbers_cm-1": "37i 37 47 56 65 72 81 107 121 157 166 217 249 252 269 299 327 343 369 387 393 402 406 415 426 435 444 459 487 498 522 539 548 1023 1030 1588 1962 1969 2004", "to_the_nearest_spectators_Å": ["O13–H(l) 2.61", "O13–H(l) 3.21", "O5–H(l) 3.26"], "structure_Å": "Mo1 0.00 0.00 2.26; C2 -0.95 1.29 3.50; O3 -1.53 1.97 4.23; C4 0.92 -1.96 1.34; O5 1.25 -3.22 1.76; C6 0.68 2.59 1.62; O7 0.49 3.57 2.32; C8 1.78 0.20 3.25; O9 2.76 0.31 3.84; C10 -0.59 -1.43 3.52; O11 -0.95 -2.28 4.21; C12 -2.08 0.10 1.32; O13 -3.38 0.06 1.72; Mo(s) -0.76 -1.17 0.02; Mo(s) -1.51 1.55 -0.05; Mo(s) 2.05 -0.97 -0.03; Mo(s) 1.23 1.56 -0.01; Mo(s) 0.13 -3.65 0.01; Mo(s) 2.85 -3.63 0.07; Mo(s) 0.15 4.15 -0.02; Mo(s) -3.42 -1.15 -0.03; Mo(s) -4.33 1.44 0.13; H(l) -5.87 0.54 1.11; H(l) -3.97 3.16 1.11; H(l) 4.17 -4.53 1.16"}}, "notes": ["Where a top lies below the reactants or the products, the barrier is only the rise to the higher of those."], "run_times": ["a search for a fragment's layers with the learned potential PET-MAD (142 atoms): 2,122 s on 16 vCPUs (AMD EPYC).", "anneals by molecular dynamics, and relaxations with a learned potential, and not DFT (108 atoms): 107 s on one shared H100.", "relaxations with a learned potential, and not DFT (108 atoms): 2 s on one shared H100.", "rev-vdW-DF2 relaxation of a slab in our DFT code, 4 runs (108 atoms): 71 to 119 s each on 16 vCPUs (AMD EPYC).", "rev-vdW-DF2 single point on a slab in our DFT code, with a search for lower electronic states, 3 runs (108 to 121 atoms): 48 to 542 s each on 16 vCPUs (AMD EPYC).", "a search for a fragment's poses with the learned potential PET-MAD (113 atoms): 598 s on 16 vCPUs (AMD EPYC).", "a search for a step's saddles with the learned potential PET-MAD, 2 runs (113 to 121 atoms): 1,809 to 2,341 s each on 16 vCPUs (AMD EPYC).", "a search for a fragment's poses among spectators with the learned potential PET-MAD (121 atoms): 741 s on 16 vCPUs (AMD EPYC).", "rev-vdW-DF2 search for a saddle and its ends in our DFT code, with the learned potential PET-MAD choosing the steps (121 atoms): 1,994 s on 16 vCPUs (AMD EPYC).", "a run of our DFT code that needed more memory (108 atoms): 444 s on 16 vCPUs (AMD EPYC).", "rev-vdW-DF2 single point on a slab in our DFT code, with a search for lower electronic states (108 atoms): 205 s on 32 vCPUs (AMD EPYC).", "r²SCAN+rVV10 single point on a slab in our DFT code, with a search for lower electronic states, 2 runs (108 to 121 atoms): 216 to 262 s each on 16 vCPUs (AMD EPYC).", "optB88-vdW single point on a slab in our DFT code, with a search for lower electronic states, 2 runs (108 to 121 atoms): 85 to 89 s each on 16 vCPUs (AMD EPYC).", "RPBE single point on a slab in our DFT code, with a search for lower electronic states, 2 runs (108 to 121 atoms): 67 to 82 s each on 16 vCPUs (AMD EPYC).", "rev-vdW-DF2 force constants of an adsorbate by finite differences in our DFT code, 3 runs (121 atoms): 984 to 988 s each on 16 vCPUs (AMD EPYC)."]}